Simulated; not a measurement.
{"property": "XPS core-level shifts at a defect", "host": "zinc-blende CdTe", "formula": "CdTe", "space_group": "F-43m", "defect": "P on a site of Te next to P on a site of Te", "symbol": "P_Te–P_Te(+2)", "charge": 2, "series": ["Core-level shifts of P in zinc-blende CdTe", "Core-level shifts of the host's atoms around a guest on a site of Te next to P on a site of Te in zinc-blende CdTe"], "method": "Every value is calculated by DFT, and not measured, in the plane-wave PAW program VASP 6.6.1. The cell has 216 sites, on a lattice from r²SCAN in our DFT code, with one mean-value k-point, a cutoff of 320 eV and the PAW files Cd, P_GW and Te_GW. The start is the lowest state of this charge in an earlier search of many sites, shapes and spins, in r²SCAN and HSE06. Its relaxation is in the meta-GGA r²SCAN, as a closed shell. That state's bonds, charges and core levels are used to choose at most three atoms, within 5.5 Å of the defect. On that structure, r²SCAN, the screened hybrid HSE06 and the GGA PBEsol give each one's binding energy as the difference of two total energies (ΔSCF), without and with a whole core hole. Its electron leaves the cell, the valence electrons relax, and the atoms and the other core electrons are held. The hole has no spin, and there is no spin–orbit coupling. Such an energy holds a constant of the PAW file, so only its shift is given, from a reference in the same supercell. Our own code aligns each cell with the perfect one by its far atoms' core levels, and takes out the potential of a charged defect's images, as Kumagai and Oba's point charges (Phys. Rev. B 89, 195205) in the crystal's calculated static permittivity. Bader charges are from critic2, with the smooth valence density summed in the whole density's basins, so they can differ from all-electron ones. The warm-ups start from neutral atoms' density, which in a charged cell draws a harmless warning from VASP's mixer (BRMIX).", "definitions": "A positive shift is to a higher binding energy. It's that between two peaks of one sample, with one Fermi level, in the limit of few defects. A defect that moves the Fermi level also moves all the peaks together, which isn't counted. A charged defect's own potential is counted, with no screening by free carriers or by a nearby defect of the other sign. The initial-state part is from the Kohn–Sham core level in the ground state, and the screening part is the rest, which is negative where the electrons screen the hole better than at the reference. The final state is the one that an SCF with a closed shell reached, and there are no satellites, widths or intensities. Few atoms lie beside a dilute defect, so a shift doesn't show that its peak could be seen. A small v is a vacancy.", "lab_check": "This method missed its lab check, whose mark was a mean miss of 25%. On 36 shifts of a host's atom with one or two known bonds changed, r²SCAN's mean miss was 0.63 eV, or 56% of the measured shifts' mean size (59% in HSE06 and 52% in PBEsol). Of the 34 that were measured at 0.3 eV or more, it gave 33 the right sign and 1 almost no shift, but it gave the smaller shift of Si–H in silicon the wrong sign. All are lines of O, C, Si, Ge or As, so no metal's line was checked, and none was measured at a lone defect in a bulk crystal. They are of the same bond at a surface, at an interface or in a film, where its strain, screening and charge differ. Our shift was too large in 13 of the 14 where our defect was charged (mostly O–H), and too small in 15 of the 22 where it was neutral. On 6 shifts between two forms of a guest, mostly in heavily doped or implanted samples, r²SCAN's mean miss was 2.55 eV (89%), with every sign right. Most of that miss is from two shifts in SiO₂ between forms of opposite charge, which it made about 2.5 times too large.", "known_error": "In our tests in r²SCAN, a cell about twice as large moved 35 shifts at 16 charged defects by a mean 0.02 eV (1.5% of their mean size) and at most 0.08, and 12 shifts at 6 neutral ones by a mean 0.04 eV (6%) and at most 0.15, at a deep defect in silicon. A cutoff of 600 eV with harder PAW files for the light elements moved 20 shifts by a mean 0.01 eV (0.7%). Like atoms' core levels in the perfect cells differ by up to 0.04 eV, and mostly by under 0.01, so a shift of under 0.1 eV means little. Searching 61 defects again, with three times the random moves, found a lower state at 7 of their 183 stable charges (4%).", "notes": ["In our tests on a few gas molecules, the frozen core of this PAW file for P made P 2p shifts about 8% larger than all-electron ΔSCF's in PySCF."], "lines": [{"line": "P 2p", "atom": "P1", "which": "the defect's own P", "neighbours_in_r²SCAN": "1 P at 2.21 Å and 3 Cd at 2.51 to 2.61 Å", "Bader_charge_in_r²SCAN_e": -0.52, "against": "the line of P_Te(-1) in the same crystal", "shift_eV": {"r²SCAN": 1.66, "HSE06": 1.7, "PBEsol": 1.49}, "agreement_between_methods": "The three methods agree on the sign. They span 0.21 eV, or 13% of their mean size.", "parts_in_r²SCAN_eV": {"initial_state": 1.56, "screening": 0.1}, "alignment_and_images_included_in_r²SCAN_eV": 0.53, "reference_sites_in_r²SCAN": [{"neighbours": "4 Cd at 2.51 Å", "Bader_charge_e": -0.78}], "shift_in_r²SCAN_in_a_cell_of_304_sites_eV": 1.65}, {"line": "P 2p", "atom": "P2", "which": "the defect's own P", "neighbours_in_r²SCAN": "1 P at 2.21 Å, 1 Te at 2.57 Å and 2 Cd at 2.57 to 2.73 Å", "Bader_charge_in_r²SCAN_e": -0.38, "against": "the line of P_Te(-1) in the same crystal", "shift_eV": {"r²SCAN": 2.35, "HSE06": 2.41, "PBEsol": 2.08}, "agreement_between_methods": "The three methods agree on the sign. They span 0.33 eV, or 14% of their mean size.", "parts_in_r²SCAN_eV": {"initial_state": 2.25, "screening": 0.1}, "alignment_and_images_included_in_r²SCAN_eV": 0.53, "reference_sites_in_r²SCAN": [{"neighbours": "4 Cd at 2.51 Å", "Bader_charge_e": -0.78}], "shift_in_r²SCAN_in_a_cell_of_304_sites_eV": 2.34}, {"line": "Cd 3d", "atom": "Cd3", "which": "the Cd whose bonds the defect changes most, or one of several such, which is on or near a site of its own, 2.5 Å from the nearest part of the defect", "neighbours_in_r²SCAN": "1 P at 2.51 Å and 2 Te at 2.78 to 2.79 Å", "Bader_charge_in_r²SCAN_e": 0.59, "against": "the line of Cd in the perfect crystal", "shift_eV": {"r²SCAN": 0.73, "HSE06": 0.76, "PBEsol": 0.7}, "agreement_between_methods": "The three methods agree on the sign. They span 0.06 eV, or 8% of their mean size.", "parts_in_r²SCAN_eV": {"initial_state": 0.7, "screening": 0.03}, "alignment_and_images_included_in_r²SCAN_eV": 0.32, "reference_sites_in_r²SCAN": [{"neighbours": "4 Te at 2.84 Å", "Bader_charge_e": 0.6}], "shift_in_r²SCAN_in_a_cell_of_304_sites_eV": 0.74}], "structure_in_r²SCAN": {"shape": "One P lies between the sites, with 1 P at 2.21 Å and 3 Cd at 2.51 to 2.61 Å. One P lies between the sites, with 1 P at 2.21 Å, 1 Te at 2.57 Å and 2 Cd at 2.57 to 2.73 Å. A 4-fold site of Te is empty, 3.45 Å from the P and 2.03 Å from the P. A 4-fold site of Te is empty, 1.33 Å from the P and 3.54 Å from the P. The two empty sites are 4.64 Å apart. Those two atoms are 2.21 Å apart.", "largest_force_eV_per_Å": 0.04, "triplet_above_the_closed_shell_at_this_structure_and_k_point_eV": 1.47, "nearest_and_most_shifted_atoms": {"columns": "atom, x, y and z (Å from the defect's middle), Bader charge (e), and initial-state shift (eV; Cd 3d, P 2p and Te 3d) from its own site in the perfect crystal, or for one of the defect's own atoms from its reference", "rows": ["P1 -0.034 0.705 -0.774 -0.52 +1.56", "P2 -0.934 -0.495 0.853 -0.38 +2.25", "Cd3 2.374 0.165 -0.335 +0.59 +0.70", "Cd4 -0.847 -0.071 3.388 +0.59 +0.67", "Te5 -2.899 1.088 1.360 -0.35 +0.76", "Cd6 -1.093 2.970 -0.066 +0.63 +0.43", "Cd7 -1.132 -0.144 -2.985 +0.61 +0.29", "Cd8 -1.537 -2.990 -0.087 +0.62 +0.41", "Cd9 2.528 3.580 -3.723 +0.56 +0.79", "Cd10 2.538 -3.786 3.647 +0.57 +0.80", "Te11 -3.188 -1.829 -2.004 -0.58 +0.09", "Cd12 -4.790 -0.281 -0.315 +0.57 +0.30", "Te13 0.348 -4.759 -1.517 -0.60 +0.43", "Te14 -2.688 1.475 -4.834 -0.59 +0.33", "Te15 -2.689 -1.715 4.794 -0.58 +0.50", "Te16 -2.714 4.700 -1.649 -0.59 +0.41", "Te17 3.811 1.548 1.617 -0.59 +0.52", "Te18 3.799 -1.681 4.916 -0.59 +0.53", "Te19 0.608 1.633 4.964 -0.56 +0.53"]}, "references": {"P_Te(-1)": "One P lies on a 4-fold site of Te, with 4 Cd at 2.51 Å."}, "primitive_cell_Å": ["3.2787 -3.2787 0.0000", "-3.2787 0.0000 -3.2787", "3.2787 3.2787 0.0000"], "supercell_matrix": [[-3, -6, -3], [-3, 0, 3], [-3, 0, -3]], "nearest_image_Å": 19.7}, "run_times": ["r²SCAN relaxation in VASP, with core levels and a triplet's single point, 2 runs (216 atoms): 2,159 to 4,990 s each on 16 vCPUs (AMD EPYC, Intel Xeon).", "r²SCAN relaxation of the perfect cell in VASP, with core levels (216 atoms): 1,719 s on 16 vCPUs (AMD EPYC).", "r²SCAN single point in VASP, and its Bader charges in critic2, 3 runs (216 atoms): 869 to 2,111 s each on 16 vCPUs (AMD EPYC).", "r²SCAN single points without a core hole and with each, in VASP, from a semilocal warm-up, 4 runs (216 atoms): 1,586 to 4,347 s each on 16 vCPUs (AMD EPYC, Intel Xeon).", "HSE06 single point without a core hole, in VASP, from a semilocal warm-up, 3 runs (216 atoms): 5,400 to 7,126 s each on 16 vCPUs (Intel Xeon).", "HSE06 single point with a core hole, in VASP, from a semilocal warm-up, 6 runs (216 atoms): 4,794 to 9,721 s each on 16 vCPUs (AMD EPYC, Intel Xeon).", "PBEsol single points without a core hole and with each, in VASP, from a semilocal warm-up, 4 runs (216 atoms): 1,318 to 2,660 s each on 16 vCPUs (AMD EPYC, Intel Xeon).", "PBEsol single point without a core hole, in VASP, from a semilocal warm-up (216 atoms): 646 s on 16 vCPUs (Intel Xeon).", "r²SCAN relaxation in VASP, with core levels and a triplet's single point, 2 runs (304 atoms): 3,303 to 11,009 s each on 32 vCPUs (Intel Xeon).", "r²SCAN relaxation of the perfect cell in VASP, with core levels (304 atoms): 1,314 s on 32 vCPUs (Intel Xeon).", "r²SCAN single points without a core hole and with each, in VASP, from a semilocal warm-up, 4 runs (304 atoms): 2,415 to 6,581 s each on 32 vCPUs (AMD EPYC, Intel Xeon)."]}